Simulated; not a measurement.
{"step": "Ru(Me-amd)2(CO)2* → Ru(CH3NC(CH3)NCH2)(Me-amd)(CO)2* + H*", "covered_by": "CO*, 10 in the cell, or 5.9 a nm²", "abbreviations": {"Me-amd": "N,N'-dimethylacetamidinate, C4H9N2"}, "face": "Ru(10-15)", "about": "Part of a network of reactions for the thermal atomic layer deposition of Ru on itself. The slab was cut from the crystal at rev-vdW-DF2's lattice (a = 2.711, c = 4.276 Å), and is 7.2 Å thick, with its lowest 50% of atoms held. It has narrow (0001) terraces, between steps of both close-packed sorts. In rev-vdW-DF2's tests of this slab with Cl, CO and an adatom, a finer k-mesh than the energies' moved an energy of adsorption by up to 0.01 eV (0.6%), a wider cell (where the site was the same) by 0.01 eV (0.6%), and more held layers by 0.13 eV (7.0%), where the percentages are of those energies' mean size.", "method": "Plane-wave PAW DFT in our DFT code. rev-vdW-DF2 made the structures and vibrations, from starts that learned potentials proposed, and r²SCAN+rVV10, optB88-vdW and RPBE are single points on those structures. optB88-vdW is close kin to rev-vdW-DF2, so their agreement shows little. RPBE has no dispersion, so it binds large fragments too weakly, to the slab and to each other. A star marks what is adsorbed. Energies are electronic, with no zero-point energy unless they say so. PET-MAD ran with D3 dispersion. The slab is Ru100, with its lowest 50 atoms held, in a cell of 1.69 nm² by 25 Å, with a dipole correction. Its k-mesh is 2×2 shifted for structures and 2×2 shifted for energies, which are extrapolated from a Gaussian smearing of 0.2 eV. Each energy had a search for lower electronic states. rev-vdW-DF2's also tested for a magnet, and the other methods have spin only where it found one. In a bond or a structure the slab's atoms are marked (s) and the layer's (l), and z is from the slab's highest atom under the layer alone. Atoms count as bonded within 1.22 times the sum of their covalent radii plus 0.1 Å, and hollows of different stacking aren't told apart. Wavenumbers are with the slab held still, so by the reduced mass the stretch of a bond to one of its atoms is too low, by up to about half where that atom is much the lighter. The layer is held still too, so the stretch of a heavy atom's bond to one of its light atoms can be several times too low. The layer's copies are spectators, and whatever the equation names is added to them. Every structure has that same count, which stay whole on the slab but are arranged anew, and its energy is taken against the layer alone, as its own search arranged it, which needn't be the lowest way. What is added can squeeze the spectators into the rest of a small cell, which can cost more than on a wide face at this coverage. Only a metal atom that is added, bare or in a complex, may bond to spectators, and not if one of its ligands is their like. Any other bond to one counts as another species, and so as another step. Whether such a layer would form, or last at a process's temperature, isn't tested here. Each reactant and product is at its lowest found, in a cell of its own with the whole layer. But Ru(Me-amd)2(CO)2* was sought by landing the free molecule, so a lower form may lie behind a barrier. A path may pass through such a form, and the values still count from the given one.", "the_layer_alone_in_rev-vdW-DF2": {"copies_by_their_bonds": {"C to 2 Ru": 10}}, "search": "The learned potential PET-MAD began 18 scans and 40 guesses with the bonds half made, tried tops in 112 further arrangements of the spectators, and refined the lowest. DFT tried 3 of its lowest paths, and a lower one may exist. Moves between sites, of the spectators too, are taken to be faster than the step.", "known_errors": ["Against 15 barriers of small molecules on Ru, Rh, Ir and NiAl, derived from measurements (three are those of functionals that match molecular beams, one of them RPBE), the mean absolute error was 0.41 eV (46% of the mean size) in rev-vdW-DF2, 0.50 (55%) in r²SCAN+rVV10, 0.35 (39%) in optB88-vdW and 0.16 (18%) in RPBE. On average rev-vdW-DF2 put the 7 from the gas 0.56 eV (77%) too low, the 5 splittings on the surface 0.29 eV (31%) too low and the 3 recombinations 0.28 eV (22%) too high. In rev-vdW-DF2, 29 differences between them of over 0.2 eV (0.87 on average) were 58% off, and 86% had the right sign. So rev-vdW-DF2 missed our pass mark (0.2 eV and 25%, with differences under 50% off and 85% right in sign). RPBE met it. Trends between faces are barely tested. No measured case had a halogen, a precursor or a large ligand, or was on Mo or a silicide.", "In all 26 whole reactions that were checked against tabulated enthalpies (of metal halides, carbonyls and RuO₄), all four methods put the way from the gaseous precursor to the film too far uphill, by a mean 1.6 to 1.9 eV a molecule (47% to 57% of the mean size). Their spread doesn't show this error, and how it's shared among the steps is unknown.", "That check is of clean faces. Among spectators only two values were checked, water's binding among O on Ru and CO's barrier to burning among O on Rh (with 0.44 of a layer, against the measured 0.5), and the mean absolute error was 0.18 eV (20% of the mean size) in rev-vdW-DF2, 0.33 (37%) in r²SCAN+rVV10, 0.18 (21%) in optB88-vdW and 0.27 (30%) in RPBE. These are too few for a pass.", "A lower arrangement may exist. A fragment that is no step's reactant has seldom had such a start.", "Of 161 random states and tops on covered faces, a search twice as long from another seed found one lower by over 0.1 eV for 29 (18%), by 1.12 eV at most, and only a higher one for 25. It found one for 1 of the 2 that had none.", "In 14 random cases with no spin in the narrower cells, VASP's r²SCAN+rVV10 gave the saddles' heights over their two ends within 0.008 eV of this program's on average (1.0% of their mean size), and 0.04 eV at worst."], "outcome": "The top is a saddle that was converged on DFT's forces, with a negative curvature along its mode. DFT relaxations from its two sides gave the structures before and after it. Those could stop at 0.05 eV/Å, so either may be a shelf and no true minimum.", "top_above_the_reactants_eV": {"covered": {"rev-vdW-DF2": 0.82, "r²SCAN+rVV10": 0.96, "optB88-vdW": 0.86, "RPBE": 0.77, "range": "0.19 eV, 22% of their mean size (0.14 eV without RPBE)"}, "clean": {"rev-vdW-DF2": 0.73, "r²SCAN+rVV10": 0.82, "optB88-vdW": 0.87, "RPBE": 0.93}}, "top_above_the_free_molecule_eV": {"covered": {"rev-vdW-DF2": -4.37, "r²SCAN+rVV10": -5.22, "optB88-vdW": -4.09, "RPBE": 1.43, "range": "6.65 eV, 176% of their mean size (1.13 eV without RPBE)", "signs": "differ, but only by RPBE's"}, "clean": {"rev-vdW-DF2": -4.94, "r²SCAN+rVV10": -5.62, "optB88-vdW": -4.67, "RPBE": -0.96}}, "rise_of_the_top_from_the_clean_face_eV": {"rev-vdW-DF2": 0.57, "r²SCAN+rVV10": 0.4, "optB88-vdW": 0.59, "RPBE": 2.39, "range": "1.99 eV, 202% of their mean size (0.19 eV without RPBE)", "signs": "agree"}, "rates": {"about": "By transition-state theory, at kT/h over the highest in free energy of the top and the two sides, with no tunnelling, diffusion or count of equivalent paths. Where two fragments meet, a constant is per site, and is to be multiplied by both coverages. The adsorbate's atoms vibrate harmonically on a rigid slab, with imaginary modes and those under 50 cm⁻¹ raised to that, which understates the entropy of what is loosely bound. They leave out the layer's own vibrations and the entropy of its arrangements. The products apart have no energy here, so no rise to them is counted.", "°C": [200, 300, 400], "forward": {"rev-vdW-DF2_zero_point_change_to_the_top_eV": -0.16, "rev-vdW-DF2_prefactor_over_the_top_at_300_°C_per_s": "1.8e+13", "log10_rate_constant_per_s": {"rev-vdW-DF2": [6.2, 7.5, 8.4], "r²SCAN+rVV10": [4.7, 6.2, 7.3], "optB88-vdW": [5.8, 7.2, 8.2], "RPBE": [6.7, 7.9, 8.8], "range": [2.0, 1.7, 1.5], "range_without_RPBE": [1.5, 1.3, 1.1]}}, "from_the_gas": {"about": "Of an ideal gas that is trapped at every collision, and then either leaves or takes this step, on 15 sites a nm². It assumes a free way to where the path begins, which may be a ready hole in the layer, so the real chance may be orders of magnitude lower.", "collisions_per_site_and_s_at_10_Pa": [4500.0, 4100.0, 3700.0], "log10_chance_per_collision_if_the_way_in_is_free": {"rev-vdW-DF2": [0.0, 0.0, 0.0], "r²SCAN+rVV10": [0.0, 0.0, 0.0], "optB88-vdW": [0.0, 0.0, 0.0], "RPBE": [-26.9, -24.4, -22.6], "range": [26.9, 24.4, 22.6], "range_without_RPBE": [0.0, 0.0, 0.0]}}}, "in_rev-vdW-DF2": {"apart": {"Ru(Me-amd)2(CO)2*": "Ru to 4 Ru; N to 1 Ru (×3); C to 1 Ru (×3); N to 2 Ru; O to 1 Ru", "H*": "H to 3 Ru"}, "along_the_path": {"before": {"eV_against_the_top_on_the_structures_mesh": -0.72, "parting_C17–H18_Å": 1.12, "bonded": "Ru to 4 Ru; N to 1 Ru (×3); C to 1 Ru (×3); N to 2 Ru; O to 1 Ru"}, "top": {"eV_against_the_top_on_the_structures_mesh": 0.0, "parting_C17–H18_Å": 1.59, "bonded": "Ru to 4 Ru; N to 1 Ru (×3); C to 1 Ru (×4); H to 1 Ru; N to 2 Ru; O to 1 Ru"}, "after": {"eV_against_the_top_on_the_structures_mesh": -0.48, "parting_C17–H18_Å": 2.31, "bonded": "Ru to 4 Ru; N to 1 Ru (×3); C to 1 Ru (×4); H to 3 Ru; N to 2 Ru; O to 1 Ru"}}, "at_the_top": {"bonds_to_the_slab_Å": {"Ru1–Ru(s)": [2.96, 3.0, 3.02, 3.13], "N6–Ru(s)": [2.07], "C7–Ru(s)": [2.2], "N12–Ru(s)": [2.0], "C17–Ru(s)": [2.32], "H18–Ru(s)": [1.67], "N21–Ru(s)": [2.13], "C22–Ru(s)": [2.21], "N27–Ru(s)": [2.07, 2.24], "C32–Ru(s)": [2.02], "O33–Ru(s)": [2.36]}, "own_bonds_Å": {"Ru1–N6": 2.08, "C2–N6": 1.46, "N6–C7": 1.41, "C7–C8": 1.5, "Ru1–N12": 2.26, "C7–N12": 1.45, "N12–C13": 1.47, "Ru1–N21": 2.27, "C17–N21": 1.44, "N21–C22": 1.44, "C22–C23": 1.51, "C22–N27": 1.37, "N27–C28": 1.48, "Ru1–C32": 2.0, "C32–O33": 1.23, "Ru1–C34": 1.86, "C34–O35": 1.16}, "bader_charge_e": -0.75, "bader_charges_e": {"Ru1": 0.84, "C2": 0.33, "N6": -1.01, "C7": 0.55, "C8": 0.01, "N12": -0.99, "C13": 0.31, "C17": 0.18, "N21": -0.97, "C22": 0.65, "C23": 0.02, "N27": -1.03, "C28": 0.29, "C32": 0.57, "O33": -1.09, "C34": 0.94, "O35": -1.11}, "work_function_eV": {"the_layer_alone": 6.59, "with_it": 5.05}, "wavenumbers_cm-1": "940i 63 70 83 91 102 115 120 125 134 152 158 168 180 196 214 232 238 246 257 265 269 281 294 315 324 332 350 359 385 386 395 423 441 468 478 485 500 514 518 530 536 585 599 624 629 740 742 795 878 924 987 1002 1004 1014 1043 1076 1079 1088 1093 1096 1100 1119 1125 1143 1188 1199 1287 1315 1360 1366 1380 1395 1399 1400 1417 1421 1424 1432 1435 1437 1444 1446 1451 1462 1510 1840 1955 2823 2922 2932 2934 2942 2943 3004 3006 3007 3018 3025 3027 3066 3074 3076 3087 3096", "to_the_nearest_spectators_Å": ["H29–O(l) 2.12", "H9–O(l) 2.16", "H14–O(l) 2.35"], "structure_Å": "Ru1 0.00 0.00 1.34; C2 -0.05 2.74 2.84; H3 0.48 3.68 3.01; H4 -0.13 2.20 3.79; H5 -1.06 2.96 2.46; N6 0.66 1.91 1.86; C7 2.03 1.62 1.99; C8 2.95 2.36 2.91; H9 2.83 3.44 2.84; H10 4.00 2.12 2.67; H11 2.77 2.06 3.96; N12 2.19 0.19 1.86; C13 2.76 -0.53 3.01; H14 2.68 -1.60 2.84; H15 3.82 -0.27 3.15; H16 2.21 -0.27 3.93; C17 1.03 -3.01 1.09; H18 0.61 -4.48 0.65; H19 1.29 -3.50 2.03; H20 1.88 -2.38 0.79; N21 -0.19 -2.25 1.10; C22 -1.24 -3.02 1.70; C23 -0.92 -3.90 2.89; H24 -0.14 -4.64 2.67; H25 -1.80 -4.48 3.19; H26 -0.60 -3.29 3.75; N27 -2.54 -2.62 1.49; C28 -3.56 -3.00 2.48; H29 -4.50 -2.52 2.22; H30 -3.72 -4.09 2.49; H31 -3.25 -2.66 3.48; C32 -1.90 0.56 1.07; O33 -2.88 0.86 1.75; C34 -0.50 -0.37 3.09; O35 -0.88 -0.63 4.15; Ru(s) -0.59 -1.79 -0.95; Ru(s) -1.81 0.69 -0.95; Ru(s) 2.67 0.02 -0.08; Ru(s) 1.45 2.44 0.03; Ru(s) 0.74 -4.07 -0.96; Ru(s) -1.90 -3.94 -0.20; Ru(s) -3.13 -1.58 -0.20; Ru(s) -4.33 0.91 -0.10; O(l) -5.10 -1.06 0.79; O(l) 2.10 5.38 2.22; O(l) 3.79 -3.64 2.49"}}, "notes": ["The two faces' tops are bound in unlike ways, so their difference includes a change of path.", "In RPBE the reactant lies above the free molecule at this structure, so barriers and rates from that state mean little there."], "doubts": ["The barrier to getting through the layer from the gas has no estimate here, and may be what limits this step.", "Some of these results are doubtful; see the notes after them."], "notes_on_the_results": {"doubts": ["In rev-vdW-DF2 1 of 4 starts of Ru(Me-amd)2(CO)2* on the clean face didn't stay as they were. The lowest of those became Ru(Me-amd)(CO)2* + Me-amd*, 0.19 eV below the given state, which may be short-lived."]}, "run_times": ["a search for a fragment's layers with the learned potential PET-MAD (170 atoms): 7,143 s on 16 vCPUs (AMD EPYC).", "anneals by molecular dynamics, and relaxations with a learned potential, and not DFT (120 atoms): 60 s on one shared H100.", "relaxations with a learned potential, and not DFT (120 atoms): 2 s on one shared H100.", "rev-vdW-DF2 relaxation of a slab in our DFT code, 4 runs (120 atoms): 551 to 918 s each on 16 vCPUs (AMD EPYC, Intel Xeon).", "rev-vdW-DF2 single point on a slab in our DFT code, with a search for lower electronic states, 3 runs (120 to 155 atoms): 83 to 1,564 s each on 16 vCPUs (Intel Xeon).", "a search for a fragment's poses with the learned potential PET-MAD (135 atoms): 2,408 s on 16 vCPUs (AMD EPYC).", "a search for a step's saddles with the learned potential PET-MAD, 2 runs (135 to 155 atoms): 2,768 to 3,014 s each on 16 vCPUs (AMD EPYC, Intel Xeon).", "a search for a fragment's poses among spectators with the learned potential PET-MAD (155 atoms): 2,181 s on 16 vCPUs (AMD EPYC).", "rev-vdW-DF2 search for a saddle and its ends in our DFT code, with the learned potential PET-MAD choosing the steps (155 atoms): 6,668 s on 16 vCPUs (Intel Xeon).", "r²SCAN+rVV10 single point on a slab in our DFT code, with a search for lower electronic states, 2 runs (120 to 155 atoms): 396 to 1,995 s each on 16 vCPUs (AMD EPYC, Intel Xeon).", "optB88-vdW single point on a slab in our DFT code, with a search for lower electronic states, 2 runs (120 to 155 atoms): 103 to 231 s each on 16 vCPUs (AMD EPYC, Intel Xeon).", "RPBE single point on a slab in our DFT code, with a search for lower electronic states, 2 runs (120 to 155 atoms): 59 to 68 s each on 16 vCPUs (AMD EPYC).", "rev-vdW-DF2 force constants of an adsorbate by finite differences in our DFT code, 6 runs (155 atoms): 1,431 to 3,819 s each on 16 vCPUs (AMD EPYC, Intel Xeon)."]}